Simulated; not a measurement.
{"formula": "RbGa3I4", "space_group": "Cmmm", "property": "relaxed structure and formation energy", "method": {"name": "r²SCAN+rVV10", "program": "our DFT code"}, "notes": ["A learned potential took the relaxation's first steps, and DFT finished it. No distortion of lower symmetry was looked for, except any that an order of spins or orbitals brings, so the crystal may be unstable against one.", "The values with spin–orbit coupling rest on a further run, with no atom moved. All the others leave it out. In our tests on six compounds, our DFT code and VASP differed by 0.01 eV per atom on average in the coupling's effect on the formation energy.", "The hull is built from a list of measured and predicted phases of these elements, in the same method. Most of those were relaxed by a learned potential and then loosely by DFT, which in a few left the potential's cell as it was.", "A label such as Ga1 counts that element's sites, in the structure's order.", "The formation energy is relative to bcc Rb, α-Ga and solid I₂.", "Our list of phases has no other structure of this formula, so none was compared.", "The gap of a halide in r²SCAN+rVV10 is typically 25 to 35% too narrow, by our tests."], "values": {"formation_energy_eV_per_atom": -0.599, "energy_above_hull_meV_per_atom": 158, "cohesive_energy_eV_per_atom": 2.57, "band_gap_eV": 2.0, "gap_is_direct": false, "least_direct_gap_eV": 2.06, "density_g_per_cm3": 4.37, "volume_Å3_per_atom": 38.11, "magnetic_order": "none", "formation_energy_with_spin_orbit_eV_per_atom": -0.587, "band_gap_with_spin_orbit_eV": 1.94, "least_direct_gap_with_spin_orbit_eV": 2.0, "dimensions_of_bonding": 3, "is_polar": false, "nearest_neighbours_Å": {"Ga–I": 3.23, "Rb–I": 3.49}, "neighbours": {"Rb": "6 I (2 at 3.49 and 4 at 3.50 Å) [RbI₆ octahedron, angles 85 to 95°]", "Ga1": "6 I (4 at 3.23 and 2 at 3.24 Å) [GaI₆ octahedron, angles 86 to 94°]", "Ga2": "6 I at 3.37 Å [GaI₆ octahedron, angles 86 to 94°]", "I1": "4 Ga (2 at 3.23 and 2 at 3.37 Å) and 2 Rb at 3.50 Å", "I2": "5 Ga (1 at 3.24 and 4 at 3.37 Å) and 1 Rb at 3.49 Å"}, "lowest_mixture_of_other_formulas": [{"formula": "RbGaI3", "space_group": "P2_1/c", "share_of_atoms": 0.625, "formation_energy_eV_per_atom": -1.062, "structure_is_from": "Alexandria"}, {"formula": "GaI2", "space_group": "C2/m", "share_of_atoms": 0.188, "formation_energy_eV_per_atom": -0.499, "structure_is_by_analogy": true}, {"formula": "Ga", "share_of_atoms": 0.188}], "energy_above_that_mixture_meV_per_atom": 158}, "structure": {"cell": {"a": 9.576, "b": 13.458, "c": 4.731}, "sites": [["Rb", "2a", 0, 0, 0], ["Ga", "2b", 0.5, 0, 0], ["Ga", "4f", 0.25, 0.25, 0.5], ["I", "4h", 0.2697, 0, 0.5], ["I", "4i", 0, 0.2595, 0]], "relaxed_in": "r²SCAN+rVV10", "before_relaxation": {"source": "a calculated one from the Alexandria database", "space_group": "Cmmm", "cell": {"a": 9.71, "b": 13.72, "c": 4.849}, "sites": [["Rb", "2a", 0, 0, 0], ["Ga", "2b", 0.5, 0, 0], ["Ga", "4f", 0.25, 0.25, 0.5], ["I", "4h", 0.2698, 0, 0.5], ["I", "4i", 0, 0.2594, 0]]}}, "notes_on_the_results": {"notes": ["Through its 6 I, Ga1 shares edges with 10 Ga. Through its 6 I, Ga2 shares edges with 8 Ga, and corners with 6 Ga (Ga–I–Ga 174 to 176°). That count leaves out Rb.", "The GaI₂ in the mixture lies 15 meV per atom below a measured form, which is in space group R3c (COD 1537330).", "No moments survive from a start with parallel spins.", "The band gap is indirect, from Γ to the zone-boundary point k = (0, 1, 0.5). The least direct gap lies at Γ. Here k is in the reciprocal axes of the conventional cell."], "on_the_method": {"known_error": "On compounds with a large volume per atom in our tests, it missed measured formation enthalpies by 0.06 eV per atom and volumes by 1.7% on average. Its competing phases and elements may have used any of our builds. Put on one zero, their energies agreed within 0.13 meV per atom in nine of ten, but about one magnetic run in fifty ended in another state."}}, "run_times": {"relaxation_and_ground_state": ["The learned potential PET-MAD, first guess at the structure, which DFT may not use (8 atoms): 12 s on 4 vCPUs (Intel Xeon).", "Our DFT code, r²SCAN+rVV10 single point, 2 runs (8 atoms): 6 s (24 k-points) and 11 s (32 k-points, spin-polarised) on 4 vCPUs (Intel Xeon).", "Our DFT code, r²SCAN+rVV10 relaxation (8 atoms, 32 k-points, 5 steps): 12 s on 4 vCPUs (Intel Xeon).", "Our DFT code, r²SCAN+rVV10 relaxation (8 atoms, 120 k-points, 4 steps): 9 s on 16 vCPUs (Intel Xeon).", "Our DFT code, r²SCAN+rVV10 single point with band energies (8 atoms, 32 k-points, bands at 64 k-points): 5 s on 16 vCPUs (Intel Xeon).", "Our DFT code, r²SCAN+rVV10 single point with band energies (8 atoms, 32 k-points, bands at 23 k-points): 9 s on 4 vCPUs (Intel Xeon).", "Our DFT code, r²SCAN+rVV10+SOC single point with band energies (8 atoms, 24 k-points, bands at 10 k-points): 16 s on 16 vCPUs (Intel Xeon).", "Together these used 11 vCPU-minutes."]}}